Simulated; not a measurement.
{"formula": "YAl7N8", "space_group": "Cm", "property": "point defect", "of": {"defect": "N on Al's site", "site": ["Al", "4b", 0.2526, 0.2555, 0.5069]}, "method": {"name": "r²SCAN supercell at one k-point, searched from several starting structures in PBEsol, corrected for its size, and set against HSE06's band edges", "program": "VASP 6.6.1, with our DFT code for the band edges and the permittivity, and pydefect 0.10.1 for the correction", "known_error": "This sort of defect wasn't checked systematically, but donors' levels deeper than 0.1 eV were 0.4 eV from measured ones on average, and anion vacancies' 0.6 eV; formation energies were 0.5 eV off for Schottky and Frenkel pairs, nearly all in halides, and a like calculation of neutral oxygen vacancies was 0.8 eV off."}, "notes": ["The remaining notes are on the crystal's structure and ground state.", "The gap in r²SCAN is typically 20 to 30% too narrow, by our tests."], "caution": "Some of these results are doubtful; see the notes after them.", "values": {"host_band_gap_eV": 4.53, "stable_charges": [2, 0, -1, -2, -3, -4], "further_charges_may_be_stable": true, "transition_levels": [{"charges": "+2/0", "above_valence_band_eV": 1.17, "below_conduction_band_eV": 3.36}, {"charges": "0/-1", "above_valence_band_eV": 2.47, "below_conduction_band_eV": 2.06}, {"charges": "-1/-2", "above_valence_band_eV": 3.92, "below_conduction_band_eV": 0.61}, {"charges": "-2/-3", "above_valence_band_eV": 3.92, "below_conduction_band_eV": 0.61}, {"charges": "-3/-4", "above_valence_band_eV": 4.4, "below_conduction_band_eV": 0.13}], "formation_energy_with_fermi_level_at_valence_band_top_eV": {"+2": 4.37, "+1": 5.62, "0": 6.7, "-1": 9.17, "-2": 13.09, "-3": 17.01, "-4": 21.41}, "formation_energy_with_fermi_level_in_mid_gap_eV": 6.7, "growth_for_these_energies": {"favours_the_defect": "most", "chemical_potentials_from_elements_at_0_K_eV": {"N": -1.03, "Al": -2.23}, "in_equilibrium_with": ["the phases into which the crystal would decompose, in its place", "N₂ gas at 1000 K and 1 bar", "solid YN from the Materials Project"]}, "opposite_growth": {"chemical_potentials_from_elements_at_0_K_eV": {"N": -2.9, "Al": -0.36}, "in_equilibrium_with": ["the phases into which the crystal would decompose, in its place", "solid AlN from the Materials Project", "solid YAl₂ from the Materials Project"], "adds_to_formation_energy_eV": 3.74}, "unpaired_electrons": {"+2": 0, "0": 0, "-1": 1, "-2": 0, "-3": 1, "-4": 0}, "capture_of_a_carrier": {"charge_before": -1, "captures": "hole", "zero_phonon_line_eV": 2.47, "relaxation_energy_eV": 0.47, "mean_phonon_energy_meV": 140, "huang_rhys_factor": null, "classical_barrier_to_nonradiative_capture_eV": 2.09, "emission_peak_if_radiative_eV": 1.99, "emission_width_at_300_K_eV": 0.61}}, "structure": {"cell": {"a": 10.182, "b": 6.377, "c": 7.505, "beta": 132.21}, "sites": [["Y", "2a", 0, 0, 0], ["Al", "2a", 0.0957, 0, 0.6747], ["Al", "2a", 0.5066, 0, 0.017], ["Al", "2a", 0.5782, 0, 0.6701], ["Al", "4b", 0.2526, 0.2555, 0.5069], ["Al", "4b", 0.3453, 0.2474, 0.1841], ["N", "2a", 0.219, 0, 0.0078], ["N", "2a", 0.285, 0, 0.6752], ["N", "2a", 0.7011, 0, 0.0124], ["N", "2a", 0.7467, 0, 0.6391], ["N", "4b", 0.0348, 0.2706, 0.1953], ["N", "4b", 0.4445, 0.2547, 0.5126]], "relaxed_in": "r²SCAN", "starting_structure": "an ordered model of a disordered alloy, made by putting other elements into a structure from the Materials Project or the Crystallography Open Database and relaxing it with the learned potential PET-OMat"}, "ground_state": {"method": "r²SCAN", "program": "our DFT code", "energy_above_hull_meV_per_atom": 152, "magnetic_order": "none"}, "notes_on_the_results": {"notes": ["Charges from +2 to −4 were calculated, in a supercell of 64 atoms whose images lie 9.8 Å apart. There, at one mean-value k-point, away from Γ, VASP relaxed 28 defect structures with PBEsol, and then, with r²SCAN, the best at each charge that the defect held. A relaxation stops, often at its first step in the second functional, once it is predicted to gain under 4 meV more in the first or 8 meV in the second, and that gain is counted. One that runs out of steps may have up to 50 meV left. The size correction (after Kumagai and Oba) uses a static permittivity of 8.8 to 10.2 by axis. Of three sites it is on the one that is lowest at a charge of +2, by 0.20 and 2.01 eV in PBEsol. Its other charges were started only there, and on another site its levels may differ. Of the five sites that Al has, only three were calculated.", "Aligned by the mean electrostatic potential, HSE06's valence-band top lies 0.70 eV below r²SCAN's, and its conduction-band bottom 0.02 eV above r²SCAN's, whose gap is 3.80 eV with the supercell's settings. Unless it is said below, a deep level stays put while those edges move, so its depth changes by that edge's shift.", "The level (+2/0) takes more than one electron at once, but there the charge +1 lies 0.09 eV higher, so near that a negative U isn't shown.", "At a charge of +2, it has 3 N at 1.35 Å, where Al had 4 N at 1.85 to 1.95 Å, and lies 0.8 Å off the site. At a charge of 0, it has 2 N at 1.32 Å, where Al had 4 N at 1.85 to 1.95 Å, and lies 1.1 Å off the site. At a charge of −1, with one unpaired electron and 59% of the atoms' spin on one N, it has 2 N at 1.40 Å, where Al had 4 N at 1.85 to 1.95 Å, and lies 1.1 Å off the site. At a charge of −2, it has 2 N at 1.48 Å, where Al had 4 N at 1.85 to 1.95 Å, and lies 1.0 Å off the site. At a charge of −3, with one unpaired electron and 62% of the atoms' spin on one N, it has 1 N at 1.40 Å, where Al had 4 N at 1.85 to 1.95 Å, and lies 1.5 Å off the site, and one N atom has moved 0.7 Å away from the defect's site.", "These energies put the crystal 152 meV per atom above its competing phases of other formulas, so it is taken as level with them, which narrows the chemical potentials' range or fixes them.", "At a charge of −1 the defect can capture a hole from the valence-band top, which frees 2.47 eV. The atoms then move, by 3.8 amu^½ Å in mass-weighted distance, and give 0.47 eV to phonons, so the emission peaks at 1.99 eV. Of that relaxation, 0.22 eV is the correction for the cell's size, mostly for the ions' polarisation beyond it. The motion and its forces are only those within the cell. By the forces that set off that motion, the phonons' mean energy is 140 meV, and so the Huang–Rhys factor is 3.4. That makes the band 0.61 eV wide at half its height in the cold, and 0.61 eV at 300 K. The two states' parabolas cross 2.1 eV up, which is the classical barrier to capture without light. Any error in HSE06's gap passes into these energies. Stiff modes rule the phonons' mean energy, and far softer ones the atoms' motion, so that Huang–Rhys factor can't be trusted. The hole is taken from its band's edge, though by this method it first traps itself in this crystal, by 0.49 eV, which would lower the zero-phonon line by as much. In our tests in GaN, this method's emission peaks were 0.15 to 0.9 eV too low.", "That near the conduction-band bottom, and at so high a charge, (−3/−4) may not lie in the gap at all, given the error of the correction for the cell's size.", "A separate search, for the crystal's doping limits, found this defect lower, with a formation energy at the valence-band top of 4.08 eV at a charge of +3, 12.78 eV at −2, 15.94 eV at −3, 20.05 eV at −4, 25.00 eV at −5 and 29.54 eV at −6, though perhaps on another site. So a stable charge or a level may be missing or wrong here.", "N₂ is taken as no richer than at 1000 K and 1 bar, and all else is at 0 K. No growth is in equilibrium with so unstable a crystal. Its own atoms' chemical potentials are on average 0.15 eV higher than those that are used, and one element's may be several times that, which would shift the formation energies, but not the levels.", "The size correction reaches 3.8 eV, so the energy at a charge of −3 and −4 is less sure. The charge −2 is stable by only 0.01 eV, which is within this method's error, so it may not be stable at all. Its structure at a charge of −4 isn't described here, and may differ by bonds that are broken or made. Only the nearest neighbours are listed, so longer bonds may be left out. HSE06 often makes so wide a gap too narrow, by a few tenths of an eV or, in the widest, by over 2 eV, so levels may lie further from one edge or both than is given, and one just inside the true gap may be missed. The edges' error also passes into the formation energies of charged states, and of those with a shallow or localised carrier."]}, "run_times": {"this_property": ["Our DFT code, r²SCAN single point (16 atoms, 45 k-points): 6 s on 4 vCPUs (AMD EPYC).", "Our DFT code, HSE06 single point with band energies (16 atoms, 3×3×3 k-mesh, bands at 1 k-point): 25 s on 16 vCPUs (AMD EPYC).", "Our DFT code, r²SCAN single point with band energies (16 atoms, 108 k-points, bands at 4 k-points): 12 s on 4 vCPUs (AMD EPYC).", "Our DFT code, r²SCAN DFPT Γ-point phonons, permittivity and Born charges with their ground state (16 atoms, 45 k-points, 45-point k-mesh for the density and further k-points of its own for the field's response): 26 s on 16 vCPUs (AMD EPYC).", "pydefect, finite-size charge corrections, 30 runs: 2 to 3 s each on 4 vCPUs (AMD EPYC), summing to 69 s.", "Its runs, timed or not, include those on the perfect crystal, and any on an element, but not those behind its hull of competing phases."]}}